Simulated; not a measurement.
{"formula": "BaEu", "space_group": "P4/nmm", "property": "Mössbauer parameters", "of": {"nucleus": "151Eu"}, "method": {"name": "r²SCAN", "program": "dft", "known_error": "In our tests its isomer shifts missed 26 measured ones by 1.3 mm/s on average, of a range of 14."}, "notes": ["The parameters are for atoms at rest. Velocities are for the γ ray of 21.54 keV. The coupling is eQVzz, for the ground level's tabulated quadrupole moment Q of +903 mb (Stone, IAEA, INDC(NDS)-0833, 2021).", "The isomer shift is against EuF₃, from the density at the nucleus by a straight line that is fitted to the measured shifts of 26 sites. It spreads the shifts of Eu(II) about half as widely again as they are measured. For Eu(III) it has held only in oxides and a fluoride. Beside Cl and Br, r²SCAN left that ion partly divalent, and its shift 4 mm/s too low. We haven't compared this nucleus's calculated couplings with measured ones.", "Spin–orbit coupling is left out, which can move the gradients at and beside Eu. In our tests it moved some heavy elements' by next to nothing, and Bi's in Bi₂Se₃ by over half.", "The gradients are those of the magnetic state, whose order, uneven filling of the orbitals or slight distortion can give a site a gradient or an asymmetry that the structure's symmetry forbids.", "In a metal, Eu that is really trivalent or of intermediate valence can come out too nearly divalent, with a shift that is several mm/s too low.", "The remaining notes are on the crystal's structure and ground state.", "r²SCAN puts Eu's filled 4f levels too high, which narrows the gap of a compound of divalent Eu or closes it, and its volume can be 5% too small.", "r²SCAN can choose the wrong magnetic order in a metal."], "caution": "The crystal's structure or ground state is in some doubt; see the notes after the results.", "structure": {"origin_choice": 2, "cell": {"a": 4.224, "c": 12.288}, "sites": [["Ba", "2c", 0.25, 0.25, 0.1479], ["Eu", "2c", 0.25, 0.25, 0.5929]], "relaxed_in": "r²SCAN", "starting_structure": "a calculated one from the Alexandria database"}, "values": {"sites": {"Eu": {"isomer_shift_mm_per_s": -6.6, "quadrupole_coupling_mm_per_s": 5.66, "Vzz_1e21_V_per_m2": 4.5, "asymmetry": 0, "Vzz_axis": "along c"}}}, "ground_state": {"method": "r²SCAN", "program": "dft", "energy_above_hull_meV_per_atom": 22, "magnetic_order": "antiferromagnetic"}, "notes_on_the_results": {"notes": ["No hyperfine field is given, since in our tests at Eu and Gd its contact part was 3 to 8 times the whole measured field.", "The remaining notes are on the crystal's structure and ground state.", "The crystal's relaxation moved far from the starting structure."]}, "run_times": {"this_property": ["r²SCAN single point with electric field gradients, 2 runs (8 atoms, spin-polarised): 62 s (484 k-points) and 72 s (900 k-points) on 16 vCPUs (Intel Xeon)."]}}